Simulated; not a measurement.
{"material": "VPd₃ on β-Ga₂O₃(001)", "family": "contacts to zinc oxide and gallium oxide", "design": {"semiconductor": "beta-Ga2O3", "face": "(001)", "contact": "VPd3"}, "name": "VPd₃ on β-Ga₂O₃(001)", "semiconductor": "beta-Ga2O3", "semiconductor_face": "(001)", "contact": "VPd3", "contact_structure": "relaxed from COD 2311010", "contact_space_group": "I4/mmm", "spin": "none, so any magnetic order is left out", "terminating_element": null, "segregated_element": null, "method": "Periodic cells of alternating semiconductor and contact, each with two interfaces and its own orientation of the contact, which takes the strain. The learned potential PET-MAD chose each cell's endings and arrangement. The DFT code then relaxed all but the semiconductor's middle in r²SCAN (PAW, 480 eV). A barrier joins r²SCAN's Fermi level to the bulk's HSE06 band edges through the electrostatic potential in that middle. It and the interface energy are means of the cell's two interfaces. The interface energy is against the bulk semiconductor and the strained contact, whose strain energy is the learned potential's, at the chemical potentials given, which are in the middle of any range that is left free, and against the pure element for any added atoms. That with no reservoir has each cell at the potentials that favour it least, of those that the two crystals allow. A relaxation has settled once its forces are under 0.12 eV/Å and the next step promises under 0.03 eV, or once they are under 0.35 eV/Å and two steps have gained under 0.03 eV.", "check_against_measurements": {"summary": "This method failed its comparison with measurements on such contacts. Against published electron barriers of 28 contacts on ZnO and β-Ga₂O₃, it was 0.57 eV off (root mean square), and 0.28 eV too low on average. The difference between two contacts was 0.75 eV off, which is worse than the 0.25 eV of predicting none, as it makes barriers vary with the metal far more than measured ones do. Compounds and interface energies are unchecked. That comparison came before the search was made to favour stoichiometric faces, and a rerun of most of its cases was still worse than predicting none. The calculated gaps of ZnO and β-Ga₂O₃ are only 2.50 and 4.19 eV, against a measured 3.35 (as quoted in Allen's thesis, University of Canterbury, 2008) and 4.88 (as quoted by Mock et al., Physical Review B 96, 245205, 2017), so hole barriers are probably too low. So these values are this method's, and aren't known to be a real contact's.", "properties": {}}, "notes": ["every interface is clean and at 0 K; the search lets the outer 3 to 4 Å of each crystal mix, which for a reactive metal can take up most or all of the contact, as that may be only 11 Å thick", "the search is short and can miss the lowest arrangement, and the barriers have no image lowering or band bending", "the k-mesh is shifted to leave out the zone's centre, so states at a band's very edge aren't sampled; a negative barrier means that the Fermi level lies in the band, and its size is rough", "in choosing the cells, any more or less O than a stoichiometric face has was priced at whichever end of the semiconductor's range of chemical potentials favours it least"], "caution": "Some of these results are doubtful; see the notes after them.", "electron_barrier_eV": 0.56, "hole_barrier_eV": 3.62, "hse06_band_gap_eV": 4.19, "interface_energy_J_per_m2": 1.23, "interface_energy_with_no_reservoir_J_per_m2": 1.39, "values_are": "means over the cells", "cells_without_a_result": 0, "barrier_standard_error_eV": 0.16, "barrier_standard_error_is": "from the 0.27 eV by which such a contact's cells usually scatter", "chemical_potentials_against_the_elements_eV": {"Ga": -2.61, "O": -1.74, "V": -0.49, "Pd": -0.16}, "cells": [{"contact_face": "(101)", "contact_strains_percent": [6.4, 5.4], "area_angstrom2": 55.9, "formula": "Ga46O70Pd32V12", "electron_barrier_eV": 0.52, "hole_barrier_eV": 3.67, "interface_energy_J_per_m2": 0.73, "rough_electron_barriers_at_the_semiconductors_upper_and_lower_faces_from_the_field_in_its_middle_eV": [0.61, 0.43], "k_mesh": [4, 4, 1], "largest_force_eV_per_angstrom": 0.061, "relaxation_settled": true, "thickest_mixed_layer_angstrom": 2.0, "contact_atoms": 44, "contact_atoms_over_3.6_angstrom_from_the_semiconductors": 21, "structure_from_the_learned_potential": {"lattice_angstrom": [[4.557, 6.128, 0.0], [-4.557, 6.128, 0.0], [0.914, -4.649, 34.33]], "species": ["V", "V", "V", "Pd", "Pd", "Pd", "Pd", "Pd", "Pd", "Pd", "Pd", "Pd", "Ga", "Ga", "V", "O", "Ga", "O", "O", "V", "Ga", "O", "O", "O", "O", "O", "O", "Ga", "Ga", "Ga", "O", "O", "O", "Ga", "Ga", "Ga", "O", "O", "O", "O", "O", "O", "Ga", "Ga", "Ga", "O", "O", "O", "Ga", "Ga", "Ga", "O", "O", "O", "O", "O", "O", "Ga", "Ga", "Ga", "O", "O", "O", "Ga", "Ga", "Ga", "O", "O", "O", "O", "O", "O", "Ga", "Ga", "Ga", "O", "O", "O", "Ga", "Ga", "Ga", "O", "O", "O", "O", "O", "O", "Ga", "Ga", "Ga", "O", "O", "O", "Ga", "Ga", "Ga", "O", "O", "O", "O", "O", "O", "Ga", "Ga", "Ga", "O", "O", "O", "Ga", "Ga", "Ga", "O", "O", "O", "O", "O", "O", "Ga", "Ga", "Ga", "O", "O", "O", "Ga", "Ga", "Ga", "O", "O", "O", "V", "V", "V", "Pd", "Pd", "Pd", "O", "Pd", "Pd", "V", "Pd", "Pd", "Pd", "Pd", "Pd", "Pd", "Pd", "Pd", "Pd", "V", "V", "V", "Pd", "Pd", "Pd", "Pd", "Pd", "Pd", "Pd", "Pd", "Pd"], "cartesian_positions_angstrom": [[0.28, 11.79, -14.03], [-0.096, 3.831, -14.3], [-0.007, 7.452, -14.239], [1.744, 5.716, -13.669], [-2.254, 7.521, -13.136], [-2.365, 3.728, -13.108], [-0.453, 1.692, -12.823], [-0.493, 9.695, -12.809], [-0.657, 5.481, -12.015], [1.444, 3.637, -12.004], [1.19, 7.607, -11.906], [-3.566, 5.747, -11.547], [2.932, 5.77, -11.532], [0.086, 9.871, -10.365], [-1.475, 3.685, -10.26], [1.682, 8.848, -10.085], [-0.425, 6.747, -9.944], [-0.207, 2.522, -9.984], [-1.121, 8.531, -9.819], [1.679, 2.892, -9.703], [-0.126, 0.522, -9.39], [-1.544, 4.67, -8.814], [1.602, 4.328, -8.815], [0.126, 10.873, -8.722], [-3.121, 7.374, -8.529], [0.021, 6.648, -8.126], [3.116, 6.697, -8.06], [3.096, 4.887, -7.365], [-0.02, 4.9, -7.368], [-3.033, 4.676, -7.37], [1.513, 8.957, -7.155], [-0.069, 3.018, -7.042], [-1.466, 9.1, -7.041], [-0.017, 7.988, -6.835], [3.044, 8.022, -6.79], [1.5, 2.064, -6.8], [-1.583, 5.263, -6.283], [0.076, 11.381, -6.247], [1.531, 5.203, -6.277], [3.038, 7.589, -5.022], [-0.0, 7.576, -5.047], [-3.044, 7.626, -5.067], [-1.519, 4.751, -4.484], [0.0, 10.878, -4.484], [1.519, 4.751, -4.484], [-1.519, 9.885, -4.196], [0.0, 3.757, -4.196], [1.519, 9.885, -4.196], [-1.519, 7.976, -3.866], [0.0, 1.848, -3.866], [1.519, 7.976, -3.866], [-1.519, 6.085, -3.178], [0.0, 12.213, -3.178], [1.519, 6.085, -3.178], [3.038, 8.141, -2.462], [0.0, 8.141, -2.462], [-3.038, 8.141, -2.462], [3.038, 6.251, -1.775], [0.0, 6.251, -1.775], [-3.038, 6.251, -1.775], [3.038, 4.341, -1.445], [0.0, 4.341, -1.445], [-3.038, 4.341, -1.445], [-1.519, 3.348, -1.156], [0.0, 9.476, -1.156], [1.519, 3.348, -1.156], [-1.519, 6.604, -0.616], [0.0, 0.476, -0.616], [1.519, 6.604, -0.616], [-1.519, 2.88, 0.616], [0.0, 9.008, 0.616], [1.519, 2.88, 0.616], [-1.519, 6.136, 1.156], [0.0, 0.008, 1.156], [1.519, 6.136, 1.156], [3.038, 5.143, 1.445], [0.0, 5.143, 1.445], [-3.038, 5.143, 1.445], [-1.519, 9.361, 1.775], [0.0, 3.233, 1.775], [1.519, 9.361, 1.775], [-1.519, 7.471, 2.462], [0.0, 1.343, 2.462], [1.519, 7.471, 2.462], [-1.519, 3.399, 3.178], [0.0, 9.527, 3.178], [1.519, 3.399, 3.178], [3.038, 7.636, 3.866], [0.0, 7.636, 3.866], [-3.038, 7.636, 3.866], [3.038, 5.727, 4.196], [0.0, 5.727, 4.196], [-3.038, 5.727, 4.196], [-1.519, 4.734, 4.484], [0.0, 10.861, 4.484], [1.519, 4.734, 4.484], [-1.518, 8.011, 5.027], [-0.0, 1.892, 5.02], [1.52, 8.017, 5.033], [-1.52, 4.31, 6.294], [0.002, 10.43, 6.285], [1.518, 4.299, 6.288], [-0.002, 1.383, 6.754], [-1.513, 7.502, 6.765], [1.522, 7.522, 6.777], [-3.042, 6.557, 7.124], [3.038, 6.558, 7.125], [0.009, 6.559, 7.136], [-3.041, 4.668, 7.443], [3.038, 4.658, 7.437], [0.004, 4.67, 7.45], [-0.001, 2.717, 8.069], [-1.504, 8.837, 8.079], [1.508, 8.861, 8.103], [1.539, 4.758, 8.884], [-0.022, 10.893, 8.873], [-1.501, 4.79, 8.896], [1.528, 2.798, 9.337], [-1.534, 2.856, 9.371], [0.0, 8.959, 9.432], [-3.013, 7.062, 9.854], [3.017, 7.143, 9.868], [0.045, 7.101, 9.919], [-0.014, 12.236, 10.251], [1.55, 6.043, 10.344], [-1.475, 6.08, 10.383], [0.018, 3.203, 10.578], [-1.558, 9.189, 10.634], [1.511, 9.466, 10.665], [-0.17, 3.514, 12.264], [-1.917, 9.347, 12.331], [-2.69, 3.882, 12.287], [-0.354, 11.351, 12.485], [1.568, 5.386, 12.726], [-3.191, 7.264, 12.805], [-1.638, 2.452, 12.786], [-1.013, 5.815, 12.983], [-0.182, 8.995, 13.778], [-0.929, 1.094, 13.76], [1.251, 3.13, 14.531], [-3.238, 5.138, 14.663], [1.276, 7.105, 14.773], [3.081, 5.046, 15.191], [-1.558, 7.183, 15.62], [-1.512, 3.192, 15.325], [0.488, 9.176, 16.382], [0.163, 1.102, 15.941], [0.434, 5.075, 16.248], [2.334, 3.276, 16.95], [2.372, 7.164, 17.009], [-2.146, 4.945, 16.974], [-0.055, 7.099, 18.058], [-0.286, 11.331, 17.689], [-0.272, 3.035, 17.8], [1.626, 9.147, 18.861], [-2.842, 7.184, 18.163], [1.564, 5.05, 18.826], [-1.133, 9.319, 19.254], [3.645, 7.114, 19.403], [-1.244, 5.012, 19.362]]}, "structure_relaxed_in_r2scan": {"lattice_angstrom": [[4.557, 6.128, 0.0], [-4.557, 6.128, 0.0], [0.958, -4.668, 34.231]], "species": ["V", "V", "V", "Pd", "Pd", "Pd", "Pd", "Pd", "Pd", "Pd", "Pd", "Pd", "Ga", "Ga", "V", "O", "Ga", "O", "O", "V", "Ga", "O", "O", "O", "O", "O", "O", "Ga", "Ga", "Ga", "O", "O", "O", "Ga", "Ga", "Ga", "O", "O", "O", "O", "O", "O", "Ga", "Ga", "Ga", "O", "O", "O", "Ga", "Ga", "Ga", "O", "O", "O", "O", "O", "O", "Ga", "Ga", "Ga", "O", "O", "O", "Ga", "Ga", "Ga", "O", "O", "O", "O", "O", "O", "Ga", "Ga", "Ga", "O", "O", "O", "Ga", "Ga", "Ga", "O", "O", "O", "O", "O", "O", "Ga", "Ga", "Ga", "O", "O", "O", "Ga", "Ga", "Ga", "O", "O", "O", "O", "O", "O", "Ga", "Ga", "Ga", "O", "O", "O", "Ga", "Ga", "Ga", "O", "O", "O", "O", "O", "O", "Ga", "Ga", "Ga", "O", "O", "O", "Ga", "Ga", "Ga", "O", "O", "O", "V", "V", "V", "Pd", "Pd", "Pd", "O", "Pd", "Pd", "V", "Pd", "Pd", "Pd", "Pd", "Pd", "Pd", "Pd", "Pd", "Pd", "V", "V", "V", "Pd", "Pd", "Pd", "Pd", "Pd", "Pd", "Pd", "Pd", "Pd"], "cartesian_positions_angstrom": [[0.042, 11.829, -14.05], [-0.159, 3.865, -14.235], [-0.088, 7.482, -14.148], [1.625, 5.688, -13.598], [-2.365, 7.644, -13.153], [-2.459, 3.723, -13.125], [-0.509, 1.75, -12.738], [-0.611, 9.737, -12.757], [-0.796, 5.536, -12.041], [1.343, 3.734, -11.826], [1.197, 7.611, -11.835], [-3.567, 5.781, -11.549], [2.972, 5.779, -11.592], [0.13, 9.888, -10.398], [-1.406, 3.713, -10.264], [1.74, 8.886, -10.099], [-0.388, 6.76, -9.975], [-0.183, 2.505, -9.946], [-1.112, 8.567, -9.774], [1.719, 2.869, -9.614], [-0.112, 0.517, -9.402], [-1.516, 4.634, -8.763], [1.597, 4.346, -8.738], [0.139, 10.868, -8.728], [-3.119, 7.358, -8.495], [0.02, 6.661, -8.127], [3.136, 6.693, -8.054], [3.089, 4.886, -7.377], [0.001, 4.898, -7.392], [-3.015, 4.68, -7.386], [1.517, 8.963, -7.116], [-0.054, 3.013, -6.995], [-1.465, 9.097, -7.003], [-0.012, 7.984, -6.836], [3.052, 8.022, -6.799], [1.509, 2.052, -6.781], [-1.57, 5.258, -6.269], [0.08, 11.367, -6.244], [1.536, 5.227, -6.255], [3.04, 7.603, -5.011], [0.0, 7.592, -5.029], [-3.041, 7.627, -5.038], [-1.519, 4.751, -4.484], [0.0, 10.878, -4.484], [1.519, 4.751, -4.484], [-1.519, 9.885, -4.196], [0.0, 3.757, -4.196], [1.519, 9.885, -4.196], [-1.519, 7.976, -3.866], [0.0, 1.848, -3.866], [1.519, 7.976, -3.866], [-1.519, 6.085, -3.178], [0.0, 12.213, -3.178], [1.519, 6.085, -3.178], [3.038, 8.141, -2.462], [0.0, 8.141, -2.462], [-3.038, 8.141, -2.462], [3.038, 6.251, -1.775], [0.0, 6.251, -1.775], [-3.038, 6.251, -1.775], [3.038, 4.341, -1.445], [0.0, 4.341, -1.445], [-3.038, 4.341, -1.445], [-1.519, 3.348, -1.156], [0.0, 9.476, -1.156], [1.519, 3.348, -1.156], [-1.519, 6.604, -0.616], [0.0, 0.476, -0.616], [1.519, 6.604, -0.616], [-1.519, 2.88, 0.616], [0.0, 9.008, 0.616], [1.519, 2.88, 0.616], [-1.519, 6.136, 1.156], [0.0, 0.008, 1.156], [1.519, 6.136, 1.156], [3.038, 5.143, 1.445], [0.0, 5.143, 1.445], [-3.038, 5.143, 1.445], [-1.519, 9.361, 1.775], [0.0, 3.233, 1.775], [1.519, 9.361, 1.775], [-1.519, 7.471, 2.462], [0.0, 1.343, 2.462], [1.519, 7.471, 2.462], [-1.519, 3.399, 3.178], [0.0, 9.527, 3.178], [1.519, 3.399, 3.178], [3.038, 7.636, 3.866], [0.0, 7.636, 3.866], [-3.038, 7.636, 3.866], [3.038, 5.727, 4.196], [0.0, 5.727, 4.196], [-3.038, 5.727, 4.196], [-1.519, 4.734, 4.484], [0.0, 10.861, 4.484], [1.519, 4.734, 4.484], [-1.518, 7.996, 5.014], [-0.001, 1.876, 5.007], [1.52, 7.999, 5.021], [-1.518, 4.304, 6.279], [0.005, 10.426, 6.27], [1.521, 4.294, 6.271], [-0.002, 1.379, 6.758], [-1.512, 7.503, 6.771], [1.522, 7.52, 6.785], [-3.04, 6.545, 7.072], [3.038, 6.546, 7.084], [0.008, 6.547, 7.095], [-3.038, 4.663, 7.454], [3.042, 4.65, 7.446], [0.008, 4.661, 7.456], [0.002, 2.713, 8.056], [-1.497, 8.84, 8.065], [1.513, 8.861, 8.091], [1.539, 4.762, 8.851], [-0.014, 10.9, 8.848], [-1.493, 4.788, 8.871], [1.528, 2.806, 9.335], [-1.538, 2.856, 9.385], [0.01, 8.968, 9.447], [-2.985, 7.061, 9.793], [3.023, 7.14, 9.846], [0.057, 7.105, 9.893], [0.009, 12.261, 10.251], [1.562, 6.046, 10.35], [-1.456, 6.087, 10.377], [0.015, 3.179, 10.573], [-1.56, 9.188, 10.62], [1.514, 9.462, 10.662], [-0.202, 3.503, 12.27], [-1.962, 9.332, 12.32], [-2.676, 3.776, 12.339], [-0.376, 11.324, 12.447], [1.543, 5.347, 12.718], [-3.196, 7.225, 12.676], [-1.604, 2.33, 12.713], [-1.043, 5.782, 12.908], [-0.214, 9.0, 13.757], [-0.88, 1.051, 13.788], [1.222, 3.03, 14.508], [-3.261, 5.132, 14.59], [1.278, 7.119, 14.7], [3.053, 4.998, 15.149], [-1.574, 7.172, 15.527], [-1.484, 3.198, 15.273], [0.514, 9.2, 16.295], [0.141, 1.049, 15.974], [0.434, 5.067, 16.154], [2.357, 3.255, 16.886], [2.349, 7.128, 16.964], [-2.191, 4.957, 16.9], [-0.063, 7.116, 17.912], [-0.338, 11.282, 17.696], [-0.259, 3.043, 17.774], [1.606, 9.18, 18.775], [-2.844, 7.165, 18.133], [1.531, 5.033, 18.75], [-1.182, 9.244, 19.238], [3.584, 7.132, 19.36], [-1.258, 5.056, 19.253]]}}, {"contact_face": "(103)", "contact_strains_percent": [6.0, -1.2], "area_angstrom2": 55.9, "formula": "Ga48O72Pd32V10", "electron_barrier_eV": 0.7, "hole_barrier_eV": 3.49, "interface_energy_J_per_m2": 1.49, "rough_electron_barriers_at_the_semiconductors_upper_and_lower_faces_from_the_field_in_its_middle_eV": [0.62, 0.77], "k_mesh": [4, 4, 1], "largest_force_eV_per_angstrom": 0.038, "relaxation_settled": true, "thickest_mixed_layer_angstrom": 0.0, "contact_atoms": 42, "contact_atoms_over_3.6_angstrom_from_the_semiconductors": 24, "structure_from_the_learned_potential": {"lattice_angstrom": [[4.557, 6.128, 0.0], [-4.557, 6.128, 0.0], [2.005, -1.069, 34.335]], "species": ["Pd", "Pd", "Pd", "Pd", "V", "V", "Pd", "Pd", "Pd", "Pd", "Pd", "Pd", "V", "O", "O", "O", "Ga", "Ga", "Ga", "O", "O", "O", "Ga", "Ga", "Ga", "O", "O", "O", "O", "O", "O", "Ga", "Ga", "Ga", "O", "O", "O", "Ga", "Ga", "Ga", "O", "O", "O", "O", "O", "O", "Ga", "Ga", "Ga", "O", "O", "O", "Ga", "Ga", "Ga", "O", "O", "O", "O", "O", "O", "Ga", "Ga", "Ga", "O", "O", "O", "Ga", "Ga", "Ga", "O", "O", "O", "O", "O", "O", "Ga", "Ga", "Ga", "O", "O", "O", "Ga", "Ga", "Ga", "O", "O", "O", "O", "O", "O", "Ga", "Ga", "Ga", "O", "O", "O", "Ga", "Ga", "Ga", "O", "O", "O", "O", "O", "O", "Ga", "Ga", "Ga", "O", "O", "O", "Ga", "Ga", "Ga", "O", "O", "O", "O", "O", "O", "Ga", "Ga", "Ga", "O", "O", "O", "Ga", "Ga", "Ga", "O", "O", "O", "Pd", "V", "Pd", "Pd", "Pd", "Pd", "Pd", "Pd", "Pd", "V", "V", "Pd", "Pd", "Pd", "Pd", "Pd", "Pd", "V", "V", "Pd", "Pd", "Pd", "Pd", "Pd", "Pd", "V", "V", "Pd", "Pd"], "cartesian_positions_angstrom": [[-2.255, 8.043, -14.887], [0.234, 4.805, -14.802], [-0.116, 9.668, -14.414], [2.313, 6.593, -14.142], [-2.448, 5.079, -13.818], [-0.202, 2.423, -13.821], [-0.267, 7.096, -13.368], [2.123, 3.854, -12.9], [1.919, 8.919, -12.637], [-3.041, 7.23, -12.566], [-0.51, 4.411, -12.268], [0.101, 11.088, -12.192], [1.677, 6.023, -11.818], [0.237, 6.319, -10.826], [2.996, 6.327, -10.733], [-3.063, 6.274, -10.657], [1.535, 3.411, -10.357], [0.029, 9.534, -10.303], [-1.489, 3.369, -10.27], [-1.482, 8.49, -9.957], [0.042, 2.374, -9.829], [1.529, 8.523, -9.797], [-1.58, 6.624, -9.492], [0.062, 0.502, -9.446], [1.52, 6.689, -9.227], [-1.482, 4.721, -8.897], [-0.022, 10.838, -8.862], [1.532, 4.716, -8.861], [-0.048, 6.772, -8.121], [3.076, 6.773, -8.093], [-3.022, 6.744, -8.072], [-0.002, 4.81, -7.447], [3.043, 4.812, -7.438], [-3.04, 4.834, -7.431], [-1.527, 9.052, -7.137], [1.519, 9.05, -7.125], [0.005, 2.93, -7.106], [-3.038, 8.082, -6.774], [-0.013, 8.101, -6.772], [-1.511, 1.976, -6.758], [-1.515, 5.174, -6.288], [-0.002, 11.31, -6.28], [1.517, 5.206, -6.289], [3.038, 7.593, -5.023], [-0.002, 7.596, -5.032], [-3.038, 7.596, -5.026], [-1.519, 4.751, -4.484], [0.0, 10.878, -4.484], [1.519, 4.751, -4.484], [-1.519, 9.885, -4.196], [0.0, 3.757, -4.196], [1.519, 9.885, -4.196], [-1.519, 7.976, -3.866], [0.0, 1.848, -3.866], [1.519, 7.976, -3.866], [-1.519, 6.085, -3.178], [0.0, 12.213, -3.178], [1.519, 6.085, -3.178], [3.038, 8.141, -2.462], [0.0, 8.141, -2.462], [-3.038, 8.141, -2.462], [3.038, 6.251, -1.775], [0.0, 6.251, -1.775], [-3.038, 6.251, -1.775], [3.038, 4.341, -1.445], [0.0, 4.341, -1.445], [-3.038, 4.341, -1.445], [-1.519, 3.348, -1.156], [0.0, 9.476, -1.156], [1.519, 3.348, -1.156], [-1.519, 6.604, -0.616], [0.0, 0.476, -0.616], [1.519, 6.604, -0.616], [-1.519, 2.88, 0.616], [0.0, 9.008, 0.616], [1.519, 2.88, 0.616], [-1.519, 6.136, 1.156], [0.0, 0.008, 1.156], [1.519, 6.136, 1.156], [3.038, 5.143, 1.445], [0.0, 5.143, 1.445], [-3.038, 5.143, 1.445], [-1.519, 9.361, 1.775], [0.0, 3.233, 1.775], [1.519, 9.361, 1.775], [-1.519, 7.471, 2.462], [0.0, 1.343, 2.462], [1.519, 7.471, 2.462], [-1.519, 3.399, 3.178], [0.0, 9.527, 3.178], [1.519, 3.399, 3.178], [3.038, 7.636, 3.866], [0.0, 7.636, 3.866], [-3.038, 7.636, 3.866], [3.038, 5.727, 4.196], [0.0, 5.727, 4.196], [-3.038, 5.727, 4.196], [-1.519, 4.734, 4.484], [0.0, 10.861, 4.484], [1.519, 4.734, 4.484], [-1.519, 8.012, 5.023], [0.001, 1.897, 5.031], [1.52, 8.013, 5.043], [-1.513, 4.28, 6.289], [0.008, 10.407, 6.276], [1.507, 4.308, 6.282], [-1.526, 7.5, 6.759], [0.008, 1.416, 6.778], [1.524, 7.515, 6.789], [3.052, 6.556, 7.113], [-3.049, 6.548, 7.102], [0.002, 6.568, 7.152], [3.033, 4.642, 7.403], [-3.032, 4.664, 7.429], [0.009, 4.674, 7.461], [-1.533, 8.853, 8.043], [0.043, 2.733, 8.129], [1.489, 8.842, 8.163], [-1.51, 4.784, 8.851], [0.037, 10.864, 8.844], [1.536, 4.779, 8.886], [-1.496, 2.882, 9.345], [-0.091, 8.9, 9.355], [1.566, 2.884, 9.506], [3.049, 7.18, 9.764], [-2.976, 7.092, 9.81], [0.065, 7.092, 9.944], [-0.01, 12.255, 10.107], [1.609, 6.098, 10.314], [-1.46, 6.053, 10.42], [-1.448, 9.198, 10.635], [0.025, 3.236, 10.8], [1.953, 9.45, 11.048], [3.247, 4.812, 11.825], [-1.202, 3.815, 11.922], [-3.504, 6.549, 12.256], [0.843, 5.53, 12.696], [-1.263, 8.25, 12.702], [3.002, 7.12, 13.142], [0.778, 9.959, 13.144], [0.769, 2.817, 13.697], [-1.542, 5.719, 13.818], [0.689, 7.608, 14.235], [2.941, 4.586, 14.281], [-1.678, 3.18, 14.733], [-3.967, 6.29, 14.878], [-1.809, 8.04, 15.261], [0.487, 4.943, 15.332], [0.369, 9.782, 15.802], [2.679, 6.735, 15.865], [0.318, 2.401, 16.266], [-1.974, 5.421, 16.366], [2.517, 4.149, 16.891], [0.245, 7.221, 16.851], [0.131, 11.926, 17.491], [2.445, 9.078, 17.365], [-2.315, 7.635, 17.876], [0.064, 4.602, 18.01], [2.225, 6.381, 18.471], [-0.032, 9.417, 18.436], [-0.156, 1.969, 18.939], [-2.347, 5.128, 19.182]]}, "structure_relaxed_in_r2scan": {"lattice_angstrom": [[4.557, 6.128, 0.0], [-4.557, 6.128, 0.0], [2.002, -1.168, 34.222]], "species": ["Pd", "Pd", "Pd", "Pd", "V", "V", "Pd", "Pd", "Pd", "Pd", "Pd", "Pd", "V", "O", "O", "O", "Ga", "Ga", "Ga", "O", "O", "O", "Ga", "Ga", "Ga", "O", "O", "O", "O", "O", "O", "Ga", "Ga", "Ga", "O", "O", "O", "Ga", "Ga", "Ga", "O", "O", "O", "O", "O", "O", "Ga", "Ga", "Ga", "O", "O", "O", "Ga", "Ga", "Ga", "O", "O", "O", "O", "O", "O", "Ga", "Ga", "Ga", "O", "O", "O", "Ga", "Ga", "Ga", "O", "O", "O", "O", "O", "O", "Ga", "Ga", "Ga", "O", "O", "O", "Ga", "Ga", "Ga", "O", "O", "O", "O", "O", "O", "Ga", "Ga", "Ga", "O", "O", "O", "Ga", "Ga", "Ga", "O", "O", "O", "O", "O", "O", "Ga", "Ga", "Ga", "O", "O", "O", "Ga", "Ga", "Ga", "O", "O", "O", "O", "O", "O", "Ga", "Ga", "Ga", "O", "O", "O", "Ga", "Ga", "Ga", "O", "O", "O", "Pd", "V", "Pd", "Pd", "Pd", "Pd", "Pd", "Pd", "Pd", "V", "V", "Pd", "Pd", "Pd", "Pd", "Pd", "Pd", "V", "V", "Pd", "Pd", "Pd", "Pd", "Pd", "Pd", "V", "V", "Pd", "Pd"], "cartesian_positions_angstrom": [[-2.259, 8.149, -14.821], [0.35, 4.854, -14.753], [-0.102, 9.695, -14.356], [2.335, 6.741, -14.1], [-2.419, 5.156, -13.78], [-0.205, 2.483, -13.773], [-0.27, 7.122, -13.306], [2.162, 3.828, -12.745], [1.941, 9.064, -12.592], [-3.091, 7.272, -12.515], [-0.446, 4.469, -12.217], [0.043, 11.168, -12.185], [1.727, 6.037, -11.886], [0.276, 6.33, -10.834], [2.98, 6.354, -10.696], [-3.057, 6.303, -10.611], [1.53, 3.373, -10.321], [0.026, 9.547, -10.327], [-1.502, 3.381, -10.271], [-1.467, 8.493, -9.891], [0.02, 2.38, -9.779], [1.519, 8.54, -9.764], [-1.568, 6.626, -9.485], [0.046, 0.508, -9.437], [1.518, 6.694, -9.267], [-1.487, 4.731, -8.864], [-0.022, 10.848, -8.841], [1.527, 4.713, -8.846], [-0.028, 6.77, -8.102], [3.055, 6.774, -8.068], [-3.024, 6.754, -8.048], [-0.0, 4.825, -7.451], [3.042, 4.827, -7.448], [-3.04, 4.85, -7.439], [-1.526, 9.069, -7.087], [1.518, 9.075, -7.077], [0.004, 2.947, -7.059], [-3.039, 8.093, -6.773], [-0.009, 8.108, -6.783], [-1.514, 1.984, -6.764], [-1.514, 5.185, -6.27], [-0.004, 11.319, -6.265], [1.518, 5.205, -6.272], [3.038, 7.612, -5.01], [-0.001, 7.617, -5.022], [-3.038, 7.613, -5.01], [-1.519, 4.751, -4.484], [0.0, 10.878, -4.484], [1.519, 4.751, -4.484], [-1.519, 9.885, -4.196], [0.0, 3.757, -4.196], [1.519, 9.885, -4.196], [-1.519, 7.976, -3.866], [0.0, 1.848, -3.866], [1.519, 7.976, -3.866], [-1.519, 6.085, -3.178], [0.0, 12.213, -3.178], [1.519, 6.085, -3.178], [3.038, 8.141, -2.462], [0.0, 8.141, -2.462], [-3.038, 8.141, -2.462], [3.038, 6.251, -1.775], [0.0, 6.251, -1.775], [-3.038, 6.251, -1.775], [3.038, 4.341, -1.445], [0.0, 4.341, -1.445], [-3.038, 4.341, -1.445], [-1.519, 3.348, -1.156], [0.0, 9.476, -1.156], [1.519, 3.348, -1.156], [-1.519, 6.604, -0.616], [0.0, 0.476, -0.616], [1.519, 6.604, -0.616], [-1.519, 2.88, 0.616], [0.0, 9.008, 0.616], [1.519, 2.88, 0.616], [-1.519, 6.136, 1.156], [0.0, 0.008, 1.156], [1.519, 6.136, 1.156], [3.038, 5.143, 1.445], [0.0, 5.143, 1.445], [-3.038, 5.143, 1.445], [-1.519, 9.361, 1.775], [0.0, 3.233, 1.775], [1.519, 9.361, 1.775], [-1.519, 7.471, 2.462], [0.0, 1.343, 2.462], [1.519, 7.471, 2.462], [-1.519, 3.399, 3.178], [0.0, 9.527, 3.178], [1.519, 3.399, 3.178], [3.038, 7.636, 3.866], [0.0, 7.636, 3.866], [-3.038, 7.636, 3.866], [3.038, 5.727, 4.196], [0.0, 5.727, 4.196], [-3.038, 5.727, 4.196], [-1.519, 4.734, 4.484], [0.0, 10.861, 4.484], [1.519, 4.734, 4.484], [-1.52, 7.995, 5.007], [0.001, 1.881, 5.014], [1.519, 7.995, 5.03], [-1.516, 4.282, 6.276], [0.008, 10.399, 6.261], [1.506, 4.298, 6.265], [-1.53, 7.492, 6.759], [0.003, 1.409, 6.779], [1.525, 7.508, 6.795], [3.05, 6.536, 7.059], [-3.052, 6.533, 7.056], [0.0, 6.551, 7.106], [3.029, 4.631, 7.41], [-3.033, 4.655, 7.44], [0.008, 4.662, 7.47], [-1.531, 8.846, 8.02], [0.024, 2.737, 8.094], [1.496, 8.841, 8.142], [-1.519, 4.784, 8.852], [0.028, 10.856, 8.818], [1.536, 4.774, 8.852], [-1.486, 2.873, 9.368], [-0.09, 8.889, 9.333], [1.538, 2.89, 9.513], [3.038, 7.156, 9.71], [-3.016, 7.105, 9.751], [0.052, 7.081, 9.906], [-0.026, 12.237, 10.121], [1.598, 6.095, 10.331], [-1.504, 6.087, 10.425], [-1.452, 9.183, 10.596], [0.012, 3.228, 10.751], [1.979, 9.435, 11.026], [3.231, 4.772, 11.804], [-1.192, 3.731, 11.989], [-3.477, 6.538, 12.226], [0.833, 5.527, 12.676], [-1.214, 8.171, 12.619], [2.998, 7.08, 13.1], [0.782, 9.927, 13.102], [0.79, 2.822, 13.621], [-1.55, 5.66, 13.746], [0.701, 7.607, 14.202], [2.955, 4.629, 14.282], [-1.659, 3.142, 14.67], [-3.959, 6.278, 14.834], [-1.782, 8.016, 15.188], [0.46, 4.904, 15.313], [0.383, 9.761, 15.751], [2.688, 6.717, 15.828], [0.367, 2.392, 16.2], [-1.96, 5.423, 16.327], [2.527, 4.11, 16.827], [0.26, 7.222, 16.798], [0.137, 11.884, 17.437], [2.465, 9.085, 17.311], [-2.307, 7.587, 17.802], [0.096, 4.597, 17.99], [2.17, 6.325, 18.444], [0.069, 9.422, 18.371], [-0.126, 1.963, 18.868], [-2.34, 5.09, 19.139]]}}, {"contact_face": "(103)", "contact_strains_percent": [6.0, -1.2], "area_angstrom2": 55.9, "formula": "Ga48O72Pd38V14", "electron_barrier_eV": 0.47, "hole_barrier_eV": 3.72, "interface_energy_J_per_m2": 1.46, "rough_electron_barriers_at_the_semiconductors_upper_and_lower_faces_from_the_field_in_its_middle_eV": [0.71, 0.22], "k_mesh": [4, 4, 1], "largest_force_eV_per_angstrom": 0.081, "relaxation_settled": true, "thickest_mixed_layer_angstrom": 1.3, "contact_atoms": 52, "contact_atoms_over_3.6_angstrom_from_the_semiconductors": 32, "structure_from_the_learned_potential": {"lattice_angstrom": [[4.557, 6.128, 0.0], [-4.557, 6.128, 0.0], [-1.202, 3.851, 36.955]], "species": ["Pd", "Pd", "Pd", "Pd", "V", "V", "Pd", "Pd", "Pd", "Pd", "Pd", "Pd", "Pd", "V", "Ga", "Ga", "O", "O", "O", "V", "Ga", "O", "O", "O", "Ga", "Ga", "Ga", "O", "O", "O", "O", "O", "O", "Ga", "Ga", "Ga", "O", "O", "O", "Ga", "Ga", "Ga", "O", "O", "O", "O", "O", "O", "Ga", "Ga", "Ga", "O", "O", "O", "Ga", "Ga", "Ga", "O", "O", "O", "O", "O", "O", "Ga", "Ga", "Ga", "O", "O", "O", "Ga", "Ga", "Ga", "O", "O", "O", "O", "O", "O", "Ga", "Ga", "Ga", "O", "O", "O", "Ga", "Ga", "Ga", "O", "O", "O", "O", "O", "O", "Ga", "Ga", "Ga", "O", "O", "O", "Ga", "Ga", "Ga", "O", "O", "O", "O", "O", "O", "Ga", "Ga", "Ga", "O", "O", "O", "Ga", "Ga", "Ga", "O", "O", "O", "O", "O", "O", "Ga", "Ga", "Ga", "O", "O", "O", "Ga", "Ga", "Ga", "O", "O", "O", "V", "V", "Pd", "Pd", "Pd", "Pd", "Pd", "Pd", "Pd", "V", "V", "Pd", "Pd", "Pd", "Pd", "Pd", "Pd", "V", "V", "Pd", "Pd", "Pd", "Pd", "Pd", "Pd", "V", "V", "Pd", "Pd", "Pd", "Pd", "Pd", "Pd", "V", "V", "Pd", "Pd"], "cartesian_positions_angstrom": [[0.867, 7.917, -15.418], [3.206, 4.691, -15.341], [1.006, 3.078, -14.972], [-1.313, 5.991, -14.802], [3.298, 7.354, -14.455], [1.114, 10.509, -14.34], [1.224, 5.798, -13.889], [-1.129, 8.46, -13.772], [-3.425, 7.016, -13.204], [-1.066, 3.863, -13.002], [3.81, 5.173, -12.795], [1.368, 8.415, -12.78], [1.581, 3.65, -12.414], [-1.007, 6.127, -12.134], [-0.814, 1.678, -11.754], [-0.624, 9.237, -11.382], [-2.45, 5.942, -11.048], [0.135, 6.374, -10.794], [3.109, 6.303, -10.662], [-2.781, 3.998, -10.382], [1.466, 3.326, -10.103], [0.101, 2.089, -10.086], [1.775, 8.534, -9.872], [-1.49, 8.47, -9.873], [1.602, 6.569, -9.532], [-1.443, 6.666, -9.369], [-0.04, 0.407, -9.321], [0.428, 10.858, -9.099], [-1.51, 4.773, -8.893], [1.523, 4.683, -8.82], [0.094, 6.778, -8.145], [-2.998, 6.81, -8.119], [3.063, 6.663, -8.039], [-0.032, 4.829, -7.48], [-2.988, 4.837, -7.454], [2.965, 4.832, -7.303], [0.011, 2.916, -7.22], [-1.498, 9.076, -7.152], [1.558, 9.059, -7.156], [0.036, 8.11, -6.809], [-1.498, 1.965, -6.791], [-3.023, 8.11, -6.779], [-1.504, 5.206, -6.283], [0.012, 11.278, -6.317], [1.455, 5.195, -6.259], [3.047, 7.595, -5.045], [0.0, 7.625, -5.055], [-3.04, 7.608, -5.044], [-1.519, 4.751, -4.484], [0.0, 10.878, -4.484], [1.519, 4.751, -4.484], [-1.519, 9.885, -4.196], [0.0, 3.757, -4.196], [1.519, 9.885, -4.196], [-1.519, 7.976, -3.866], [0.0, 1.848, -3.866], [1.519, 7.976, -3.866], [-1.519, 6.085, -3.178], [0.0, 12.213, -3.178], [1.519, 6.085, -3.178], [3.038, 8.141, -2.462], [0.0, 8.141, -2.462], [-3.038, 8.141, -2.462], [3.038, 6.251, -1.775], [0.0, 6.251, -1.775], [-3.038, 6.251, -1.775], [3.038, 4.341, -1.445], [0.0, 4.341, -1.445], [-3.038, 4.341, -1.445], [-1.519, 3.348, -1.156], [0.0, 9.476, -1.156], [1.519, 3.348, -1.156], [-1.519, 6.604, -0.616], [0.0, 0.476, -0.616], [1.519, 6.604, -0.616], [-1.519, 2.88, 0.616], [0.0, 9.008, 0.616], [1.519, 2.88, 0.616], [-1.519, 6.136, 1.156], [0.0, 0.008, 1.156], [1.519, 6.136, 1.156], [3.038, 5.143, 1.445], [0.0, 5.143, 1.445], [-3.038, 5.143, 1.445], [-1.519, 9.361, 1.775], [0.0, 3.233, 1.775], [1.519, 9.361, 1.775], [-1.519, 7.471, 2.462], [0.0, 1.343, 2.462], [1.519, 7.471, 2.462], [-1.519, 3.399, 3.178], [0.0, 9.527, 3.178], [1.519, 3.399, 3.178], [3.038, 7.636, 3.866], [0.0, 7.636, 3.866], [-3.038, 7.636, 3.866], [3.038, 5.727, 4.196], [0.0, 5.727, 4.196], [-3.038, 5.727, 4.196], [-1.519, 4.734, 4.484], [0.0, 10.861, 4.484], [1.519, 4.734, 4.484], [-1.519, 8.006, 5.037], [0.001, 1.901, 5.026], [1.519, 8.024, 5.026], [-1.52, 4.327, 6.308], [0.007, 10.397, 6.274], [1.513, 4.294, 6.286], [1.529, 7.514, 6.762], [-1.523, 7.482, 6.771], [-0.004, 1.404, 6.768], [3.044, 6.54, 7.068], [0.012, 6.548, 7.132], [-3.052, 6.552, 7.127], [3.044, 4.658, 7.401], [0.001, 4.652, 7.453], [-3.041, 4.663, 7.449], [1.532, 8.853, 8.088], [-0.008, 2.742, 8.082], [-1.541, 8.845, 8.088], [-0.0, 10.88, 8.823], [1.548, 4.735, 8.892], [-1.543, 4.752, 9.002], [-0.004, 8.897, 9.28], [1.51, 2.827, 9.378], [-1.509, 2.874, 9.47], [3.016, 7.107, 9.691], [-0.057, 7.072, 9.798], [-2.992, 7.108, 9.823], [0.002, 12.192, 10.197], [1.457, 6.086, 10.24], [-1.516, 6.062, 10.513], [0.085, 3.092, 10.69], [1.448, 9.234, 10.761], [-1.237, 9.346, 10.838], [0.154, 9.47, 11.934], [0.153, 2.032, 12.18], [2.861, 6.462, 12.211], [0.285, 5.033, 12.371], [-3.607, 5.646, 12.585], [-1.941, 7.767, 12.72], [-1.736, 3.349, 13.112], [0.656, 7.546, 13.5], [2.803, 4.298, 13.703], [0.72, 2.833, 14.254], [-1.51, 5.726, 14.206], [0.726, 10.055, 14.72], [3.061, 7.027, 14.77], [0.851, 5.358, 15.158], [-1.306, 8.297, 15.26], [-1.31, 3.51, 15.81], [-3.542, 6.586, 15.608], [3.354, 4.824, 16.27], [1.097, 7.89, 16.272], [1.156, 3.035, 16.87], [-1.17, 6.075, 16.819], [3.589, 7.404, 17.345], [1.213, 10.508, 17.327], [1.362, 5.678, 17.828], [-0.905, 8.727, 17.879], [-3.135, 6.937, 18.372], [-0.841, 3.892, 18.399], [3.766, 5.184, 18.925], [1.513, 8.226, 18.938], [1.644, 3.458, 19.481], [-0.698, 6.462, 19.418], [-0.521, 1.721, 19.966], [-2.853, 4.71, 19.97], [-0.477, 9.099, 20.504], [1.752, 5.984, 20.475], [-2.69, 7.3, 21.076], [-0.417, 4.266, 21.059]]}, "structure_relaxed_in_r2scan": {"lattice_angstrom": [[4.557, 6.128, 0.0], [-4.557, 6.128, 0.0], [-1.229, 3.834, 36.851]], "species": ["Pd", "Pd", "Pd", "Pd", "V", "V", "Pd", "Pd", "Pd", "Pd", "Pd", "Pd", "Pd", "V", "Ga", "Ga", "O", "O", "O", "V", "Ga", "O", "O", "O", "Ga", "Ga", "Ga", "O", "O", "O", "O", "O", "O", "Ga", "Ga", "Ga", "O", "O", "O", "Ga", "Ga", "Ga", "O", "O", "O", "O", "O", "O", "Ga", "Ga", "Ga", "O", "O", "O", "Ga", "Ga", "Ga", "O", "O", "O", "O", "O", "O", "Ga", "Ga", "Ga", "O", "O", "O", "Ga", "Ga", "Ga", "O", "O", "O", "O", "O", "O", "Ga", "Ga", "Ga", "O", "O", "O", "Ga", "Ga", "Ga", "O", "O", "O", "O", "O", "O", "Ga", "Ga", "Ga", "O", "O", "O", "Ga", "Ga", "Ga", "O", "O", "O", "O", "O", "O", "Ga", "Ga", "Ga", "O", "O", "O", "Ga", "Ga", "Ga", "O", "O", "O", "O", "O", "O", "Ga", "Ga", "Ga", "O", "O", "O", "Ga", "Ga", "Ga", "O", "O", "O", "V", "V", "Pd", "Pd", "Pd", "Pd", "Pd", "Pd", "Pd", "V", "V", "Pd", "Pd", "Pd", "Pd", "Pd", "Pd", "V", "V", "Pd", "Pd", "Pd", "Pd", "Pd", "Pd", "V", "V", "Pd", "Pd", "Pd", "Pd", "Pd", "Pd", "V", "V", "Pd", "Pd"], "cartesian_positions_angstrom": [[0.862, 7.9, -15.382], [3.208, 4.702, -15.28], [1.03, 3.059, -14.939], [-1.292, 6.022, -14.78], [3.309, 7.354, -14.416], [1.134, 10.542, -14.281], [1.223, 5.824, -13.808], [-1.123, 8.467, -13.721], [-3.435, 6.962, -13.148], [-1.062, 3.889, -13.02], [3.789, 5.157, -12.702], [1.362, 8.469, -12.748], [1.54, 3.638, -12.415], [-0.989, 6.135, -12.14], [-0.814, 1.725, -11.735], [-0.648, 9.191, -11.344], [-2.428, 5.901, -11.021], [0.102, 6.393, -10.746], [3.103, 6.326, -10.661], [-2.84, 3.982, -10.427], [1.458, 3.343, -10.096], [0.103, 2.097, -10.06], [1.72, 8.542, -9.838], [-1.515, 8.457, -9.835], [1.59, 6.594, -9.544], [-1.446, 6.645, -9.365], [-0.048, 0.412, -9.317], [0.377, 10.871, -9.045], [-1.522, 4.773, -8.836], [1.531, 4.699, -8.797], [0.09, 6.779, -8.112], [-3.003, 6.823, -8.091], [3.058, 6.684, -8.026], [-0.037, 4.849, -7.475], [-2.994, 4.853, -7.464], [2.973, 4.845, -7.33], [0.01, 2.939, -7.16], [-1.497, 9.093, -7.1], [1.555, 9.079, -7.092], [0.034, 8.117, -6.811], [-1.5, 1.973, -6.796], [-3.022, 8.122, -6.779], [-1.51, 5.221, -6.254], [0.005, 11.294, -6.293], [1.468, 5.201, -6.244], [3.047, 7.615, -5.027], [0.001, 7.641, -5.035], [-3.04, 7.629, -5.024], [-1.519, 4.751, -4.484], [0.0, 10.878, -4.484], [1.519, 4.751, -4.484], [-1.519, 9.885, -4.196], [0.0, 3.757, -4.196], [1.519, 9.885, -4.196], [-1.519, 7.976, -3.866], [0.0, 1.848, -3.866], [1.519, 7.976, -3.866], [-1.519, 6.085, -3.178], [0.0, 12.213, -3.178], [1.519, 6.085, -3.178], [3.038, 8.141, -2.462], [0.0, 8.141, -2.462], [-3.038, 8.141, -2.462], [3.038, 6.251, -1.775], [0.0, 6.251, -1.775], [-3.038, 6.251, -1.775], [3.038, 4.341, -1.445], [0.0, 4.341, -1.445], [-3.038, 4.341, -1.445], [-1.519, 3.348, -1.156], [0.0, 9.476, -1.156], [1.519, 3.348, -1.156], [-1.519, 6.604, -0.616], [0.0, 0.476, -0.616], [1.519, 6.604, -0.616], [-1.519, 2.88, 0.616], [0.0, 9.008, 0.616], [1.519, 2.88, 0.616], [-1.519, 6.136, 1.156], [0.0, 0.008, 1.156], [1.519, 6.136, 1.156], [3.038, 5.143, 1.445], [0.0, 5.143, 1.445], [-3.038, 5.143, 1.445], [-1.519, 9.361, 1.775], [0.0, 3.233, 1.775], [1.519, 9.361, 1.775], [-1.519, 7.471, 2.462], [0.0, 1.343, 2.462], [1.519, 7.471, 2.462], [-1.519, 3.399, 3.178], [0.0, 9.527, 3.178], [1.519, 3.399, 3.178], [3.038, 7.636, 3.866], [0.0, 7.636, 3.866], [-3.038, 7.636, 3.866], [3.038, 5.727, 4.196], [0.0, 5.727, 4.196], [-3.038, 5.727, 4.196], [-1.519, 4.734, 4.484], [0.0, 10.861, 4.484], [1.519, 4.734, 4.484], [-1.52, 7.989, 5.019], [0.002, 1.877, 5.016], [1.52, 8.005, 5.007], [-1.519, 4.311, 6.285], [0.005, 10.394, 6.255], [1.515, 4.285, 6.266], [1.528, 7.501, 6.761], [-1.523, 7.476, 6.774], [-0.001, 1.407, 6.788], [3.047, 6.529, 7.025], [0.01, 6.521, 7.057], [-3.052, 6.537, 7.091], [3.042, 4.647, 7.408], [-0.0, 4.636, 7.465], [-3.038, 4.649, 7.454], [1.522, 8.849, 8.049], [0.006, 2.741, 8.085], [-1.538, 8.838, 8.06], [-0.007, 10.883, 8.802], [1.553, 4.741, 8.858], [-1.549, 4.75, 8.948], [-0.006, 8.881, 9.276], [1.555, 2.852, 9.439], [-1.514, 2.877, 9.471], [3.013, 7.114, 9.67], [-0.057, 7.04, 9.712], [-3.03, 7.116, 9.85], [-0.032, 12.176, 10.212], [1.455, 6.092, 10.242], [-1.52, 6.083, 10.496], [0.073, 3.141, 10.693], [1.422, 9.216, 10.688], [-1.267, 9.292, 10.769], [0.163, 9.438, 11.93], [0.118, 2.011, 12.158], [2.832, 6.481, 12.226], [0.241, 5.003, 12.315], [-3.672, 5.617, 12.585], [-1.915, 7.719, 12.636], [-1.786, 3.357, 13.061], [0.657, 7.534, 13.482], [2.779, 4.241, 13.624], [0.737, 2.8, 14.208], [-1.539, 5.738, 14.165], [0.704, 10.026, 14.692], [3.042, 7.008, 14.765], [0.834, 5.326, 15.085], [-1.302, 8.28, 15.227], [-1.302, 3.505, 15.745], [-3.546, 6.589, 15.55], [3.329, 4.778, 16.204], [1.09, 7.892, 16.247], [1.158, 3.034, 16.793], [-1.176, 6.068, 16.763], [3.608, 7.404, 17.32], [1.217, 10.502, 17.282], [1.363, 5.679, 17.752], [-0.91, 8.706, 17.841], [-3.153, 6.929, 18.322], [-0.851, 3.865, 18.347], [3.75, 5.164, 18.867], [1.502, 8.205, 18.896], [1.621, 3.446, 19.416], [-0.702, 6.423, 19.357], [-0.535, 1.7, 19.934], [-2.869, 4.694, 19.923], [-0.478, 9.096, 20.487], [1.741, 5.981, 20.403], [-2.704, 7.285, 21.015], [-0.444, 4.244, 21.006]]}}], "notes_on_the_results": {"notes": ["in cells 1 and 3 one or more of the contact's atoms have at least four O neighbours, as in their oxide, which the mixed layer's thickness can miss; the barrier is that of this reacted interface", "at electron barriers under 0.31 eV the Fermi level is inside r²SCAN's own conduction band, whose electrons may hold the barrier up", "in 1 of its 3 cells the two crystals have mixed, so the interface isn't abrupt: the barrier there is that of the mixed layer found, and not of the contact's own crystal and face, and the interface energy includes the heat of that reaction, as far as this thin cell and short search let it go", "the search could add or remove atoms at the chemical potentials given, as if from a reservoir, and the interface energy includes what that gained; had the two crystals been their only source, with pure elements left over, the same cells would give 1.39 J/m², or less if those elements reacted in turn", "the valence edge is the highest level on the k-mesh, without spin–orbit coupling, so the gap and the hole barrier may be a little over this method's converged values"]}, "run_times": ["structure search with the learned potential PET-MAD, 3 runs (160 to 172 atoms): 518 to 681 s each on 16 vCPUs (AMD EPYC, Intel Xeon).", "r²SCAN relaxation, 3 runs (160 to 172 atoms): 416 to 954 s each on 16 vCPUs (Intel Xeon).", "r²SCAN single point (160 atoms): 1,238 s on 16 vCPUs (Intel Xeon).", "r²SCAN single point, 2 runs (162 to 172 atoms): 327 to 467 s each on 16 vCPUs (Intel Xeon)."]}